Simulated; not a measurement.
{"formula": "Ag5Au5Zn2", "space_group": "C2/m", "property": "optical response and colour of a metal", "method": {"name": "r²SCAN", "program": "dft", "known_error": "In our tests on 21 metals, its reflectance near 633 nm missed the measured one by 4 percentage points in the median, but by 19 to 28 in copper, TiN and AuAl₂, and in an earlier test by 38 in VN."}, "notes": ["The spectrum is that of independent particles, without local fields or spin–orbit coupling. The free electrons' damping isn't calculated, but taken as 0.1 eV. The transitions between bands are smeared by 0.1 eV, and their lifetimes, which would smooth peaks and dips, are left out.", "A reflectance is a flat surface's at normal incidence, and the colour is that of its mirror reflection in daylight. They and ε are means over polarisations. The film is free-standing and has that mean ε, and the sunlight is AM1.5G. The sphere is far smaller than the wavelength, and a value for a range is a mean over photon energy.", "r²SCAN puts the filled d bands of Ag and Au too high, so any transitions from them begin too low, in a true metal by some tenths of an eV.", "The lowest plasmon is taken as the first energy at which ε₁ rises through zero with an ε₂ under 2, or under 5 if that zero is sharp."], "values": {"unscreened_plasma_energy_of_free_electrons_eV": 7.26, "least_unscreened_plasma_energy_over_polarisations_eV": 7.05, "polarisation_of_plasmon_and_onset": "none, as they are those of the mean ε", "lowest_plasmon_eV": null, "interband_onset_eV": null, "reflectance_percent": {"450 nm": 56, "550 nm": 86, "633 nm": 91, "650 nm": 91}, "permittivity_at_633_nm": {"ε1": -18, "ε2": 3.9}, "interband_ε2": {"0.5 eV": 120, "0.75 eV": 50, "1 eV": 21, "1.25 eV": 11, "1.5 eV": 6.9, "2 eV": 3.0, "3 eV": 5.2, "5 eV": 4.1}, "plasmonic_quality_−ε1/ε2_at_633_nm": 4.6, "colour_CIELAB": {"L*": 94, "a*": -4, "b*": 22, "C*": 22}, "sunlight_absorbed_by_an_opaque_piece_percent": 15, "daylight_through_a_10_nm_film_percent": 51, "width_of_hyperbolic_range_eV": 0.0, "absorption_of_a_small_sphere_in_water_um2_per_um3": {"400 to 700 nm": 33, "700 to 1350 nm": 1.0}, "mean_interband_ε2_from_800_to_2500_nm": 33}, "structure": {"cell": {"a": 12.369, "b": 4.191, "c": 8.774, "beta": 117.24}, "sites": [["Ag", "2a", 0, 0, 0], ["Ag", "4i", 0.0871, 0, 0.7566], ["Ag", "4i", 0.1687, 0, 0.4978], ["Au", "2d", 0, 0.5, 0.5], ["Au", "4i", 0.2506, 0, 0.2268], ["Au", "4i", 0.4196, 0, 0.7571], ["Zn", "4i", 0.3377, 0, 0.9959]], "relaxed_in": "r²SCAN", "starting_structure": "a calculated one from the Alexandria database"}, "ground_state": {"method": "r²SCAN", "program": "dft", "energy_above_hull_meV_per_atom": 22, "magnetic_order": "none"}, "notes_on_the_results": {"notes": ["The free electrons' plasma energy is 7.26 eV (7.6 at 23° from a, 7.2 along b and 7.1 at 50° from c). The mean ε₁ first rises through zero at 6.36 eV, but with an ε₂ of 3.3 that is too damped to count as a plasmon. With such a loss a zero counts only if its width is under a fifth of its energy, and this one's width is more than that energy. The mean ε has no plasmon up to 23 eV.", "Up to 8 eV, the mean ε₂ of the transitions between bands has a local peak of 6.3 at 3.4 eV. It is already over 1 at 0.3 eV, the lowest energy that is looked at, so no onset is given.", "At 633 nm, depending on the polarisation, the reflectance runs from 90 to 92%, a contrast of 3 points by the unrounded values.", "Between 0.5 and 5 eV, a small sphere of it in water absorbs with its most prominent peak at 2.72 eV, where its cross-section for each volume is 66 μm² per μm³ and ε is −3.5 + 4.2i for the polarisation that absorbs most. By 5 eV that cross-section has risen further, to 95. The sphere's plasmon needs ε₁ near −3.5 and a small ε₂.", "From 6.17 eV to 6.59 eV, ε₁ is negative for one polarisation and positive for another. But to count as hyperbolic it has to be larger in size than ε₂ in both, and no such range is 0.05 eV wide. Within that stretch it comes nearest at 6.36 eV, where ε is −0.11 + 3.2i nearly perpendicular to the ab plane and 0.11 + 3.3i along b."]}, "run_times": {"this_property": ["r²SCAN single point with independent-particle optics (12 atoms, 288 k-points, 170 bands, k·p interpolation between the k-points): 72 s on 16 vCPUs (AMD EPYC)."]}}